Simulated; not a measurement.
{"formula": "In2O3", "crystal": "In2O3", "space_group": "Ia-3", "property": "how much a point defect lowers the lattice thermal conductivity", "of": {"defect": "Y on In's site", "site": "24d (0.2838, 0, 0.25)", "charge": 0, "unpaired_electrons": 0, "guest's_distance_from_that_site_in_r²SCAN_Å": 0.0, "masses_amu": {"Y": 88.9, "In": 114.8}, "1e20_per_cm3_as_percent_of_the_atoms": 0.13}, "series": ["Defects on In's site in In2O3, at a charge of 0, as scatterers of heat", "Y on In's site in In2O3, at each charge, as a scatterer of heat", "Y on In's site in different crystals, at a charge of 0, as a scatterer of heat"], "method": {"programs": "VASP 6.6.1 for the forces, phono3py 4.13 for three-phonon scattering and the Boltzmann equation, FourPhonon 1.3 for four-phonon scattering, and our own scripts for the sum over the three lowest branches, isotope scattering (by Tamura's formula), relaxations, force constants and T-matrix", "steps": ["The defect's spin and starting structure were taken from a separate search of ours in VASP, among several structures.", "It was relaxed in r²SCAN in supercells of 80 and 160 sites, and from r²SCAN's structure in HSE06 and in PBEsol in 80, each at that method's own lattice constants. Its distances and stretching constants are given for the large supercell in r²SCAN, and for the small one in the other two.", "In each of those, force constants were calculated for the guest and its first neighbours, and for any far-moved or spin-bearing atoms and their neighbours, by moves of ±0.02 Å, with symmetry used for equivalent atoms. In r²SCAN's small supercell that was done for the nearest 13 atoms, out to about the second neighbours, and every method takes the outer ones' part from there. HSE06 and PBEsol take the change from the small supercell to the large one from r²SCAN. Further out, to about 9 Å, the change in the force constants comes from the defect's strain and the pure crystal's third-order constants.", "Each phonon's rate of scattering is the T-matrix's, which holds to all orders for one defect in an endless crystal (after Mingo and others, 2010). It's averaged over the defect's orientations, multiplied by the concentration, and added to the phonon's other rates. A rate that is given for a frequency is a weighted mean over the phonons within about 12% of it, each scaled to it as the fourth power (or within about 20% and as the square, for the pure crystal's). So near a sharp resonance it can be far from the rate at that very frequency. Mass and bonds interfere, so their separate parts don't add up to the whole. A resonance here is a frequency at which one scattering channel's phase shift rises through an odd multiple of π/2, where that channel scatters as strongly as it can. It may be sharp or very broad, and is counted only if the shift goes on by at least 0.1π before it falls back. The shifts are found with the crystal's spectrum smoothed over about 0.2% of its highest frequency, so a resonance that needs a sharper feature of that spectrum, such as a flat band's edge, isn't counted. In 200 tests on coarser grids of frequencies and wavevectors, 96% gave the same result within 3%. In the others the lowest resonance moved by up to 60%, or was found on only one grid.", "The pure crystal was relaxed in each method, at 0 K and with no thermal expansion. HSE06's was relaxed in r²SCAN with the hybrid's change in the forces and stress added, as found in a supercell of 80 atoms.", "Its harmonic force constants come from moving each atom by ±0.02 Å, in r²SCAN in a supercell of 160 atoms. HSE06's and PBEsol's are those, plus the method's own difference from r²SCAN in 80 atoms. Each supercell has one k-point, away from Γ, and a cutoff of 420 eV. The dipoles' long-range part has VASP's Born charges in PBEsol, and the electronic permittivity in r²SCAN from our DFT code. It's multiplied by 1.06 in HSE06 and 0.88 in PBEsol, as fitted to their distant force constants.", "Its third- and fourth-order constants were fitted to the forces in small, randomly shaken supercells, in r²SCAN and in PBEsol. HSE06 has no fit of its own. It takes r²SCAN's, with the third order multiplied by 1.03, the ratio of the two methods' cubic forces in one shaken supercell.", "The conductivity is the lattice's alone, with three-phonon, four-phonon and natural isotope scattering, and is a mean over directions unless one is named. Relaxation times were summed over a mesh of 343 wavevectors, except in the three lowest branches, which our own script summed over 6,000 distinct ones that crowd towards Γ. There the three- and four-phonon rates are interpolated, with the three-phonon ones near Γ calculated on meshes two and four times as fine. For longer waves than were calculated, both are taken to fall as the square of the frequency. What the full solution of the Boltzmann equation adds to the relaxation times' result was taken from a mesh of 125 wavevectors, and the tunnelling between branches was added."], "known_error": "This method missed our pass mark against measurements at 300 K. For 11 impurities that give few free carriers, r²SCAN's added thermal resistivity is typically off by a factor of 1.6, either way, where the mark was 1.5. The worst three are off by 2.5 to 3, and the conductivity itself typically by 22%. Of 21 pairs of their samples that differ clearly, 15 are in the right order. A twelfth impurity gave no result. No oxide is in that check. The change in the force constants is cut off beyond the nearest atoms, in every method alike. Against r²SCAN's own forces for a frozen sound wave, on ten dopants, that put the bonds' part of the scattering off by about 10% in the middle of the acoustic band, and by a typical factor of 1.5 (2.7 at worst) at the lowest frequencies tested, either way. Against published calculations of 12 defects, r²SCAN's added resistivity is within 40% for nine. For three shallow dopants it's about two to four times smaller than theirs, which we haven't explained."}, "results": {"r²SCAN": {"mean_conductivity_at_300_K_W_per_m_K": {"pure": 12.9, "1e17 per cm³": 12.9, "1e18 per cm³": 12.9, "1e19 per cm³": 12.9, "1e20 per cm³": 12.7, "1e21 per cm³": 11.5}, "defects_per_cm3_that_lower_it_by": {"a tenth": 9.5e+20, "half": "over 1e21"}, "with_1e20_defects_per_cm3": {"fall_at_300_K_percent": 1.3, "added_thermal_resistivity_at_300_K_m_K_per_kW": 1.0, "conductivity_at_300_K_with_part_of_the_scattering_W_per_m_K": {"the change of mass alone": 12.8, "the change of the bonds alone": 12.7}, "other_conductivities_W_per_m_K": {"at 200 K": {"pure": 22.4, "with_defects": 21.9}, "at 400 K": {"pure": 9.29, "with_defects": 9.21}, "at 600 K": {"pure": 6.12, "with_defects": 6.09}, "with boundaries that limit free paths to 20 nm, at 300 K": {"pure": 3.85, "with_defects": 3.81}, "with boundaries that limit free paths to 100 nm, at 300 K": {"pure": 6.41, "with_defects": 6.32}, "with boundaries that limit free paths to 1000 nm, at 300 K": {"pure": 10.1, "with_defects": 10.0}}, "below_which_half_of_the_heat_is_carried_by_relaxation_times_at_300_K": {"frequency_THz": {"pure": 1.6}, "free_path_nm": {"pure": 140}}, "mean_scattering_rates_of_phonons_at_300_K_per_ns": {"0.5 THz": {"by_the_defects": 0.0035, "by_their_mass_alone": 0.00079, "by_their_bonds_alone": 0.0028, "in_the_pure_crystal": 4.0}, "1 THz": {"by_the_defects": 0.05, "by_their_mass_alone": 0.013, "by_their_bonds_alone": 0.043, "in_the_pure_crystal": 14}, "1.5 THz": {"by_the_defects": 0.24, "by_their_mass_alone": 0.066, "by_their_bonds_alone": 0.23, "in_the_pure_crystal": 30}, "2 THz": {"by_the_defects": 0.77, "by_their_mass_alone": 0.22, "by_their_bonds_alone": 0.9, "in_the_pure_crystal": 52}, "3 THz": {"by_the_defects": 3.4, "by_their_mass_alone": 1.5, "by_their_bonds_alone": 5.6, "in_the_pure_crystal": 110}, "4 THz": {"by_the_defects": 5.1, "by_their_mass_alone": 6.0, "by_their_bonds_alone": 5.4, "in_the_pure_crystal": 190}}}, "lowest_resonance": "none up to 4.8 THz, below which over 90% of the pure crystal's heat is carried", "the_guest's_neighbours": [{"to": "2 O", "distance_Å": 2.2, "stretching_constant_eV_per_Å2": 6.0}, {"to": "2 O", "distance_Å": 2.25, "stretching_constant_eV_per_Å2": 4.7}, {"to": "2 O", "distance_Å": 2.3, "stretching_constant_eV_per_Å2": 3.4}], "In's_neighbours_in_the_pure_crystal": [{"to": "2 O", "distance_Å": 2.14, "stretching_constant_eV_per_Å2": 6.1}, {"to": "2 O", "distance_Å": 2.21, "stretching_constant_eV_per_Å2": 3.6}, {"to": "2 O", "distance_Å": 2.23, "stretching_constant_eV_per_Å2": 3.3}], "principal_stiffnesses_against_moving_that_atom_alone_eV_per_Å2": {"Y": [14.2, 17.2, 19.0], "In in the pure crystal": [12.9, 16.6, 19.3]}}, "HSE06": {"mean_conductivity_at_300_K_W_per_m_K": {"pure": 12.3, "1e17 per cm³": 12.3, "1e18 per cm³": 12.3, "1e19 per cm³": 12.3, "1e20 per cm³": 12.2, "1e21 per cm³": 11.1}, "defects_per_cm3_that_lower_it_by": {"a tenth": "over 1e21", "half": "over 1e21"}, "with_1e20_defects_per_cm3": {"fall_at_300_K_percent": 1.1, "added_thermal_resistivity_at_300_K_m_K_per_kW": 0.93, "conductivity_at_300_K_with_part_of_the_scattering_W_per_m_K": {"the change of mass alone": 12.2, "the change of the bonds alone": 12.2}, "other_conductivities_W_per_m_K": {"at 200 K": {"pure": 21.1, "with_defects": 20.7}, "at 400 K": {"pure": 8.93, "with_defects": 8.86}, "at 600 K": {"pure": 5.99, "with_defects": 5.96}, "with boundaries that limit free paths to 20 nm, at 300 K": {"pure": 3.85, "with_defects": 3.81}, "with boundaries that limit free paths to 100 nm, at 300 K": {"pure": 6.29, "with_defects": 6.21}, "with boundaries that limit free paths to 1000 nm, at 300 K": {"pure": 9.77, "with_defects": 9.65}}, "below_which_half_of_the_heat_is_carried_by_relaxation_times_at_300_K": {"frequency_THz": {"pure": 1.6}, "free_path_nm": {"pure": 130}}, "mean_scattering_rates_of_phonons_at_300_K_per_ns": {"0.5 THz": {"by_the_defects": 0.0029, "by_their_mass_alone": 0.00074, "by_their_bonds_alone": 0.0023, "in_the_pure_crystal": 4.2}, "1 THz": {"by_the_defects": 0.043, "by_their_mass_alone": 0.012, "by_their_bonds_alone": 0.036, "in_the_pure_crystal": 14}, "1.5 THz": {"by_the_defects": 0.21, "by_their_mass_alone": 0.062, "by_their_bonds_alone": 0.19, "in_the_pure_crystal": 32}, "2 THz": {"by_the_defects": 0.67, "by_their_mass_alone": 0.21, "by_their_bonds_alone": 0.72, "in_the_pure_crystal": 55}, "3 THz": {"by_the_defects": 3.5, "by_their_mass_alone": 1.5, "by_their_bonds_alone": 5.2, "in_the_pure_crystal": 120}, "4 THz": {"by_the_defects": 6.1, "by_their_mass_alone": 6.2, "by_their_bonds_alone": 5.7, "in_the_pure_crystal": 210}}}, "lowest_resonance": "none up to 4.8 THz, below which over 90% of the pure crystal's heat is carried", "the_guest's_neighbours": [{"to": "2 O", "distance_Å": 2.2, "stretching_constant_eV_per_Å2": 5.7}, {"to": "2 O", "distance_Å": 2.25, "stretching_constant_eV_per_Å2": 4.6}, {"to": "2 O", "distance_Å": 2.29, "stretching_constant_eV_per_Å2": 3.3}], "In's_neighbours_in_the_pure_crystal": [{"to": "2 O", "distance_Å": 2.13, "stretching_constant_eV_per_Å2": 5.9}, {"to": "2 O", "distance_Å": 2.21, "stretching_constant_eV_per_Å2": 3.4}, {"to": "2 O", "distance_Å": 2.22, "stretching_constant_eV_per_Å2": 3.3}], "principal_stiffnesses_against_moving_that_atom_alone_eV_per_Å2": {"Y": [14.4, 17.4, 19.1], "In in the pure crystal": [12.9, 16.7, 19.6]}}, "PBEsol": {"mean_conductivity_at_300_K_W_per_m_K": {"pure": 12.2, "1e17 per cm³": 12.2, "1e18 per cm³": 12.2, "1e19 per cm³": 12.2, "1e20 per cm³": 12.1, "1e21 per cm³": 11.0}, "defects_per_cm3_that_lower_it_by": {"a tenth": 9.8e+20, "half": "over 1e21"}, "with_1e20_defects_per_cm3": {"fall_at_300_K_percent": 1.2, "added_thermal_resistivity_at_300_K_m_K_per_kW": 1.0, "conductivity_at_300_K_with_part_of_the_scattering_W_per_m_K": {"the change of mass alone": 12.1, "the change of the bonds alone": 12.1}, "other_conductivities_W_per_m_K": {"at 200 K": {"pure": 21.1, "with_defects": 20.7}, "at 400 K": {"pure": 8.81, "with_defects": 8.73}, "at 600 K": {"pure": 5.85, "with_defects": 5.82}, "with boundaries that limit free paths to 20 nm, at 300 K": {"pure": 3.67, "with_defects": 3.62}, "with boundaries that limit free paths to 100 nm, at 300 K": {"pure": 6.1, "with_defects": 6.02}, "with boundaries that limit free paths to 1000 nm, at 300 K": {"pure": 9.62, "with_defects": 9.49}}, "below_which_half_of_the_heat_is_carried_by_relaxation_times_at_300_K": {"frequency_THz": {"pure": 1.5}, "free_path_nm": {"pure": 130}}, "mean_scattering_rates_of_phonons_at_300_K_per_ns": {"0.5 THz": {"by_the_defects": 0.0036, "by_their_mass_alone": 0.00086, "by_their_bonds_alone": 0.0029, "in_the_pure_crystal": 4.2}, "1 THz": {"by_the_defects": 0.053, "by_their_mass_alone": 0.014, "by_their_bonds_alone": 0.045, "in_the_pure_crystal": 14}, "1.5 THz": {"by_the_defects": 0.25, "by_their_mass_alone": 0.072, "by_their_bonds_alone": 0.24, "in_the_pure_crystal": 31}, "2 THz": {"by_the_defects": 0.81, "by_their_mass_alone": 0.25, "by_their_bonds_alone": 0.97, "in_the_pure_crystal": 56}, "3 THz": {"by_the_defects": 3.7, "by_their_mass_alone": 1.7, "by_their_bonds_alone": 6.1, "in_the_pure_crystal": 120}, "4 THz": {"by_the_defects": 4.4, "by_their_mass_alone": 6.1, "by_their_bonds_alone": 5.4, "in_the_pure_crystal": 190}}}, "lowest_resonance": "none up to 4.6 THz, below which over 90% of the pure crystal's heat is carried", "the_guest's_neighbours": [{"to": "2 O", "distance_Å": 2.2, "stretching_constant_eV_per_Å2": 5.7}, {"to": "2 O", "distance_Å": 2.24, "stretching_constant_eV_per_Å2": 4.8}, {"to": "2 O", "distance_Å": 2.3, "stretching_constant_eV_per_Å2": 3.4}], "In's_neighbours_in_the_pure_crystal": [{"to": "2 O", "distance_Å": 2.14, "stretching_constant_eV_per_Å2": 5.8}, {"to": "2 O", "distance_Å": 2.21, "stretching_constant_eV_per_Å2": 3.5}, {"to": "2 O", "distance_Å": 2.23, "stretching_constant_eV_per_Å2": 3.3}], "principal_stiffnesses_against_moving_that_atom_alone_eV_per_Å2": {"Y": [13.7, 16.4, 17.9], "In in the pure crystal": [12.3, 15.7, 18.3]}}}, "agreement": "At 300 K, 1e20 of these defects per cm³ lower the mean conductivity by 1.3% in r²SCAN, 1.1% in HSE06 and 1.2% in PBEsol. So the methods agree closely on the added resistivity, whose largest value is 1.11 times the smallest. Beside that of the In that it replaces, the guest's mean stiffness is 3% higher in r²SCAN, 3% higher in HSE06 and 4% higher in PBEsol. In every method the change of the bonds alone scatters more than that of mass. None of them has a resonance in the range that was searched.", "structure": {"host": {"cell_in_Å": {"r²SCAN": {"a": 10.176}, "HSE06": {"a": 10.151}, "PBEsol": {"a": 10.17}}, "sites_in_r²SCAN": [["In", "8a", 0.0, 0.0, 0.0], ["In", "24d", 0.2838, 0.0, 0.25], ["O", "48e", 0.0954, 0.1402, 0.6321]], "starting_structure": "a measured one from the Crystallography Open Database"}, "the_guest's_place_in_r²SCAN_as_fractions_of_the_cell": [0.283, 0.0, 0.25], "nearby_atoms_in_r²SCAN_in_Å_from_the_guest_with_x_along_a_and_y_in_the_plane_of_a_and_b": [["Y", 0.0, 0.0, 0.0], ["O", -1.59, 1.0, 1.15], ["O", -1.59, -1.0, -1.15], ["O", 0.81, 1.36, -1.6], ["O", 0.81, -1.36, 1.6], ["O", 1.25, -1.49, -1.24], ["O", 1.25, 1.49, 1.24], ["In", 2.22, -0.01, -2.56], ["In", 2.22, 0.01, 2.56], ["In", 2.22, 2.56, -0.34], ["In", 2.22, -2.56, 0.34], ["In", -0.35, 2.22, 2.57], ["In", -0.35, -2.22, -2.57]]}, "notes": {"on all the methods": ["These values are for this defect alone, spread at random, with no clusters or precipitates. The higher concentrations may be far more than the crystal can dissolve.", "Spin–orbit coupling is left out.", "In r²SCAN, the added resistivity at 1e20 per cm³ changes by 2.9% without the finest mesh of wavevectors, by relaxation times, and by 3.2% if the second neighbours' own force constants come from the strain alone.", "The pure crystal's own force constants and scattering rates were calculated once beforehand, in 3,267 core-hours, which the runs below leave out."]}, "run_times": ["r²SCAN relaxation in VASP (80 atoms): 475 s on 16 vCPUs (AMD EPYC).", "r²SCAN force constants in VASP, 3 runs (80 atoms): 676 to 4,109 s each on 16 vCPUs (AMD EPYC).", "the change in the force constants, and the supercell's stability, 4 runs: 2 s each on 4 vCPUs (AMD EPYC, Intel Xeon).", "r²SCAN relaxation in VASP (160 atoms): 2,148 s on 32 vCPUs (AMD EPYC).", "r²SCAN force constants in VASP, 4 runs (160 atoms): 2,830 to 4,588 s each on 32 vCPUs (AMD EPYC).", "the T-matrix, and the Boltzmann equation in phono3py, 3 runs: 261 to 312 s each on 16 vCPUs (AMD EPYC, Intel Xeon).", "the scattering's phase shifts, for any resonances, 3 runs: 75 to 114 s each on 16 vCPUs (AMD EPYC).", "HSE06 relaxation in VASP (80 atoms): 646 s on 32 vCPUs (AMD EPYC).", "HSE06 force constants in VASP, 4 runs (80 atoms): 1,347 to 2,265 s each on 32 vCPUs (AMD EPYC, Intel Xeon).", "PBEsol relaxation in VASP (80 atoms): 222 s on 16 vCPUs (Intel Xeon).", "PBEsol force constants in VASP (80 atoms): 1,302 s on 16 vCPUs (Intel Xeon)."]}